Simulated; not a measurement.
{"material": "amorphous Al₀.₉Ge₀.₁O₁.₅₅ on Ge", "family": "amorphous insulators on silicon, germanium and other cubic channels", "design": {"channel": "Ge", "host": "Al", "guest": "Ge", "share": 0.1, "nitrogen": 0}, "what": "band alignment of amorphous Al₀.₉Ge₀.₁O₁.₅₅ and Ge(001), as the mean of 10 stacks", "method": "A stack is periodic, with two abrupt interfaces on Ge(001), and has no native oxide, interlayer or hydrogen. No fixed charge is added. The insulator has just enough extra anions to take the electrons of the faces' cut bonds. The insulator was melted and quenched between the faces by the learned potential PET-MAD, with every mass set to 25 u, under restraints that keep the channel whole, its back bonds free of anions, the anions apart and the film unpolarised. Then r²SCAN relaxed it for up to about eight steps at one k-point, with the channel's inner planes held, and lined up the two sides by the potentials at their atoms. The insulator's edges are medians over 6 cells of the glass alone, which PET-MAD quenched and r²SCAN relaxed. They are from PBE0 with 1/ε∞ of exact exchange, in one snapshot of PET-MAD's zero-point and 300 K vibrations. The channel's edges are HSE06's at r²SCAN's lattice, with the valence edge raised as spin–orbit coupling raises r²SCAN's. The code is our DFT code, but for the channel's lattice and spin–orbit shift and the glass's ε∞, which are VASP's. VASP is version 6.6.1, in our patched build r9 for the channel, and our patched build r10 for the permittivity. Stacks and cells of the glass are tested by their structures, with limits of our own, and those that fail are left out of the means. A stack fails if no chain of bonds leads through its insulator, if it holds a molecule of N₂, or if it partly crystallised. A cell of the glass fails for either of the last two reasons, and also counts as partly crystallised if neighbouring cations' bond-order vectors q₆ overlap by over 0.5 on average. One with a bond between two anions is also run in r²SCAN on 2×2×2 k-points, and fails unless it has a gap of at least 0.5 eV there. Any that fail several tests are counted under only one. The method's own check against measurements was made without these tests. PET-MAD gives forces in two ways, as the gradient of its energy and by a quicker direct prediction, which needn't agree with it. The glass alone was quenched with the gradient. The stacks, and the glasses in the method's own check against measurements, were quenched with the direct forces. On average, the middles of the stacks' films are 96% as dense as the glass. In 2 of the 10 stacks that count, a cation is bonded to only a few of the film's anions, all on one side, and so may be reduced. In 2 of the 10 stacks that count, the potential bends inside the channel as if that had lost electrons to the film. The optical permittivity is from r²SCAN in VASP.", "check_against_measurements": {"summary": "This method failed its check, against internal photoemission from one group on 12 channels and photoemission from seven groups on silicon. Between channels, a change in the insulator's conduction edge over the channel's valence edge was 0.68 eV off (root mean square), where 0.5 was allowed and predicting no change gives 0.70. A change of insulator was 0.69 eV off for electrons, against 0.64, and 0.87 for holes, against 0.92. Without silica, both were about twice as far off as predicting no change. Against internal photoemission, the conduction edges of insulators other than silica lay 0.5 eV too low on silicon, on average, and 0.5 eV too high on germanium. Barriers for holes were 0.7 eV too high on average, and Al₂O₃'s and HfO₂'s on silicon 0.9 to 2.3 eV too high. Nine of the alloy channels weren't compared, SiGe among them. The channel's gap, which the barrier for electrons subtracts, is unchecked, as are the density, the permittivity and the bonds.", "properties": {}}, "caveats": ["The potential feels no long-range field, and it sets where the ions near the interface end up, and so the interface's dipole. Melting eight pairs again in r²SCAN moved their mean barriers by up to 0.7 eV, and the standard errors leave that out.", "A stack has a gap if r²SCAN gives it over 0.3 eV at its one k-point. The others are averaged in, and the mean is unsound if they are the majority.", "By our own rule, a cell is partly crystallised if its cations' strongest Bragg peak is over half a perfect crystal's. Glassy ones have 0.15 to 0.4 of it, and some lie between.", "The hybrid's gaps of these glasses can miss those of real films by about 2 eV either way. Silica's is 9.9 eV against a measured 8.9 (Afanas'ev and Stesmans, 2000)."], "against_photoemission": "This very pair wasn't compared. In the check's Al₂O₃ on Ge, the insulator's conduction edge over the channel's valence edge is 0.58 eV above one group's measured value, and the barrier for holes is 0.48 eV above what follows from that group's gap of the insulator. This design may miss by another amount.", "percent_of_stacks_with_a_gap": 90.0, "channel_gap_ev": 0.618, "values": {"electron_barrier_ev": 2.255, "hole_barrier_ev": 3.959, "insulator_gap_ev": 6.831, "density_g_cm3": 3.108, "optical_permittivity": 2.696}, "standard_errors_of_sampling": {"electron_barrier_ev": 0.159, "hole_barrier_ev": 0.143, "insulator_gap_ev": 0.143, "density_g_cm3": 0.038, "optical_permittivity": 0.027}, "standard_deviation_between_stacks_ev": 0.383, "with_the_glass_edges_from": {"r2scan": {"electron_barrier_ev": 1.395, "hole_barrier_ev": 1.928}, "hse06": {"electron_barrier_ev": 1.66, "hole_barrier_ev": 2.77}, "dielectric_dependent_pbe0_at_rest": {"electron_barrier_ev": 2.388, "hole_barrier_ev": 4.061}}, "tests_of_the_structures": {"stacks": {"calculated": 10, "passed": 10}, "cells_of_the_glass": {"calculated": 6, "passed": 6}}, "definitions": "The barrier for holes is the channel's valence edge less the insulator's, and that for electrons is the insulator's conduction edge less the channel's. By our own rule, the glass's valence edge passes over one filled level for every 20 anions, which in oxides usually puts it 0.2 to 0.7 eV under the highest, and with nitrogen can put it further. Its conduction edge passes over up to as many empty levels that are spread over fewer than ten atoms.", "run_times": ["r²SCAN and HSE06 on the channel's crystal in our DFT code (8 atoms): 44 s on 16 vCPUs (Intel Xeon).", "melt and quench of the insulator on the channel with PET-MAD, 10 runs (257 atoms): 983 to 1,612 s each on 16 vCPUs (AMD EPYC).", "r²SCAN relaxation of the stack in our DFT code, 10 runs (257 atoms): 194 to 451 s each on 16 vCPUs (AMD EPYC, Intel Xeon).", "melt, quench and vibrations of the glass with PET-MAD, on its energy's gradient, 6 runs (125 atoms): 3,855 to 4,158 s each on 4 vCPUs (AMD EPYC).", "r²SCAN relaxation of the glass in our DFT code, 6 runs (125 atoms): 83 to 126 s each on 16 vCPUs (AMD EPYC).", "levels of the glass in our DFT code, once with HSE06 and twice with dielectric-dependent PBE0, 6 runs (125 atoms): 163 to 224 s each on 16 vCPUs (AMD EPYC)."]}